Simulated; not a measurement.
{"formula": "CuCdF5", "space_group": "P-1", "property": "magnetic ground state among collinear orders", "method": {"name": "r²SCAN", "program": "dft", "known_error": "On insulators without a U in our tests, it told rightly whether a magnet has a net moment or is an antiferromagnet in 124 of 135, missed measured ordered moments by 0.4 μB on average, and gave an order to 9 of 22 that really have none. Its competing phases and elements may have used any of our builds. Put on one zero, their energies agreed within 0.13 meV per atom in nine of ten, but about one magnetic run in fifty ended in another state."}, "notes": ["The moments are spins alone, and a site's is that within a sphere whose radius is about 0.4 of its atom's shortest bond.", "A label such as Cu1 counts that element's sites, in the structure's order."], "caution": "Some of these results are doubtful; see the notes after them.", "structure": {"cell": {"a": 5.342, "b": 5.387, "c": 7.428, "alpha": 69.84, "beta": 69.48, "gamma": 71.9}, "sites": [["Cu", "1a", 0, 0, 0], ["Cu", "1b", 0, 0, 0.5], ["Cd", "2i", 0.4566, 0.5416, 0.2495], ["F", "2i", 0.0763, 0.9466, 0.2439], ["F", "2i", 0.2441, 0.6575, 0.9969], ["F", "2i", 0.264, 0.676, 0.5451], ["F", "2i", 0.2692, 0.1992, 0.3988], ["F", "2i", 0.2993, 0.1582, 0.8651]], "relaxed_in": "r²SCAN", "starting_structure": "a calculated one, made by putting other elements into a structure from the Materials Project or the Crystallography Open Database and relaxing it with the learned potential PET-OMat"}, "values": {"magnetic_order": "antiferromagnetic", "kind_of_order_is_decided_in_this_method": true, "net_moment_μB_per_formula_unit": 0.0, "site_moments_μB": {"Cu1": [1.17, -1.17], "Cu2": [1.17, -1.17], "F2": [0.12, -0.12], "F3": [0.11, -0.11], "F4": [0.12, -0.12], "F5": [0.12, -0.12]}, "list_of_orders": [{"order": "the ground state's order (spins opposed in all of the Cu–Cu pairs at 3.70 Å, half at 5.43 Å and all at 6.36 Å)", "energy_meV_per_magnetic_atom": -97}, {"order": "spins opposed in all of the Cu–Cu pairs at 3.70 Å, half at 5.43 Å and none at 6.36 Å", "energy_meV_per_magnetic_atom": -96}, {"order": "spins opposed in half of the Cu–Cu pairs at 3.70 Å, 3/4 at 5.43 Å and none at 6.36 Å", "energy_meV_per_magnetic_atom": -57}, {"order": "spins opposed in half of the Cu–Cu pairs at 3.70 Å, 1/4 at 5.43 Å and none at 6.36 Å", "energy_meV_per_magnetic_atom": -51}, {"order": "parallel spins", "energy_meV_per_magnetic_atom": 0}]}, "ground_state": {"method": "r²SCAN", "program": "dft", "energy_above_hull_meV_per_atom": 18}, "notes_on_the_results": {"notes": ["By their coarse meshes of k-points, the list's energies can be several meV off.", "The crystal's relaxation began in space group C2/c with 14 atoms in the primitive cell, and didn't keep that symmetry.", "Spins are opposed in all of the Cu1–Cu2 pairs at 3.71 Å and in none at 5.33 Å. The spins form alternating (102) layers, 3.2 Å apart. The pairs that F bridges at over 140° are Cu–F–Cu at 3.71 Å (155°), all opposed.", "This is the lowest state found from nine collinear starts. The list's distances and energies, per Cu, are from rougher runs with fewer k-points, on the structure relaxed from parallel spins. With the two compared states relaxed and with the full k-points, this state lies 118 meV per Cu below parallel spins. The list leaves out further states, from −11.1 up.", "Without a U, the gap in r²SCAN of a compound with moments on an open d shell can be several times too narrow."]}}